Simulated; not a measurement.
{"material": "amorphous Sb₂₇Te₅₀Se₂₃", "family": "selector and phase-change alloys", "design": {"base": "Te", "second": "Sb", "second_percent": 27, "third": "Se", "third_percent": 23, "fourth": null, "fourth_percent": 0}, "nominal_atomic_percent": {"Sb": 27.0, "Se": 23.0, "Te": 50.0}, "method": "A learned potential (a NEP) cooled 6 melts of about 99 atoms (starting temperature 1200 K) at 0.7 K/ps, under 0.3 GPa, and another, PET-MAD, annealed them. r²SCAN+rVV10 then relaxed each glass's atoms and volume at 0 K. The melts were cooled under a load, which was chosen to bring six trial glasses near their measured densities. So fast a quench leaves more disorder than a real glass has, and the composition may really crystallise or unmix. VASP then calculated the cells in r²SCAN+rVV10 at one k-point, without spin. A cell counts as relaxed if no force is over 0.15 eV/Å. A learned potential proposes how the ions follow a strain or a field, and directions in which it slides are pinned. That can leave one cell's modulus a fifth too high. The moduli are Voigt's averages, an upper bound. Neighbours are counted within 0.4 Å of the sum of their covalent radii but not across four-membered rings, and their means are over the atoms. The mean bond length averages each kind of bond's median. The formation energy is from the elements' crystals and molecules, whose runs had their own cutoff and k-meshes, with no correction. The electrons' responses are plain r²SCAN's. The spectrum is of independent electrons on a finer mesh, with the empty bands raised by HSE06's shift. Tauc's line is fitted where α is 100,000 to 400,000 per cm. The index is at 1550 nm, from that spectrum alone. The index leaves out the defects' absorption, below the Tauc gap or under 0.25 eV in r²SCAN. A nearly gapless cell's index can be a fifth from the others'.", "check_against_measurements": {"summary": "Against measurements on chalcogenide films and glasses, this method's mean error, and its root-mean-square error in a change, were: density 3% low and 4% (32 cases, and 1 with no value); Young's modulus 14% low and 20% (32 cases); index 7% high and 11% (18 cases); dielectric constant κ 4% high and 24% (8 cases, and 2 with no value); Tauc gap 22% low and 29% (27 cases). Over amorphous materials of all sorts, they were 1% high and 2% for 50 bond lengths, and 1% high and 13% for 53 coordination numbers. Between like materials the Tauc gap did no better than predicting no change. There were too few cases to judge dielectric constant κ. No formation energy or thermal conductivity was compared.", "properties": {"density": {"bar": "met", "least_change_taken_as_resolved": "10%"}, "Young's modulus": {"bar": "missed, with an error in a change of 20%, against a bar of 13% and 44% for predicting no change", "least_change_taken_as_resolved": "22%"}, "refractive index": {"bar": "missed, with an error in a change of 11%, against a bar of 3.5% and 22% for predicting no change", "least_change_taken_as_resolved": "13%"}, "mean bond length": {"bar": "missed, with an error in a change of 2.7% among films, against a bar of 2% and 22% for predicting no change", "least_change_taken_as_resolved": "4%"}, "mean coordination number": {"bar": "missed, with an error in a change of 13% (15% among films), against a bar of 10% and 69% for predicting no change", "least_change_taken_as_resolved": "17%"}}, "failed": {"Tauc gap, between like materials": "an error in a change of 29%, against a bar of 9% and 24% for predicting no change"}}, "remarks": ["Tauc's line is fitted to the cells' mean r²SCAN spectrum of independent electrons, raised by that much, where α is 100,000 to 400,000 cm⁻¹."], "density_g_per_cm3": {"mean": 5.659, "standard_error": 0.025, "cells": 6}, "youngs_modulus_gpa": {"mean": 20.235, "standard_error": 1.072, "cells": 6}, "refractive_index": {"mean": 4.582, "standard_error": 0.09, "cells": 4}, "tauc_gap_ev": {"mean": 0.736, "standard_error": 0.036, "cells": 4}, "mean_coordination": {"mean": 2.539, "standard_error": 0.029, "cells": 6}, "mean_bond_length_angstrom": {"mean": 2.798, "standard_error": 0.005, "cells": 6}, "formation_energy_ev_per_atom": {"mean": -0.03, "standard_error": 0.004, "cells": 6}, "reuss_lower_bound_on_youngs_modulus_gpa": 17.78, "neighbours": {"Sb": {"Se": {"number": 1.662, "median_distance_angstrom": 2.657}, "Te": {"number": 1.75, "median_distance_angstrom": 2.923}}, "Se": {"Sb": {"number": 1.942, "median_distance_angstrom": 2.657}, "Te": {"number": 0.212, "median_distance_angstrom": 2.615}}, "Te": {"Sb": {"number": 0.943, "median_distance_angstrom": 2.923}, "Se": {"number": 0.098, "median_distance_angstrom": 2.615}, "Te": {"number": 1.199, "median_distance_angstrom": 2.843}}}, "spectrum": {"note": "Near and below the gap it includes the defect states that so fast a quench leaves.", "photon_energy_ev": [0.2, 0.7, 1.2, 1.7, 2.2, 2.7, 3.2, 3.7], "epsilon_2": [0.0, 6.603, 6.89, 14.57, 18.811, 20.496, 17.77, 14.148]}, "notes_on_the_results": {"remarks": ["Cell 1 gave no response to a field. Its gap in r²SCAN is under 0.25 eV, which is too narrow for a finite field.", "Cell 2 gave no response to a field. Its gap in r²SCAN is under 0.25 eV, which is too narrow for a finite field.", "Cell 3 gave no response to a field. The electrons didn't reach self-consistency.", "Cell 4 gave no response to a field. Its gap in r²SCAN is under 0.25 eV, which is too narrow for a finite field.", "HSE06's highest filled and lowest empty levels at Γ, which may be a defect's, lie 0.32, 0.25, 1.08, 0.22 eV apart in the cells. It puts the six levels on each side of the gap 0.27 eV further apart, on average, than r²SCAN does.", "The cells' own indices are 4.710, 4.636, 4.344, 4.671, and those cells' mean density is 5.645 g/cm³.", "These cells' mean spectrum absorbs at the index's wavelength (α is about 50,000 cm⁻¹), so that figure is the real part."]}, "run_times": ["melt and quench on a learned NEP in LAMMPS, and an anneal on PET-MAD-S 1.6, 6 runs (96 to 102 atoms): 891 to 1,245 s each on 4 vCPUs (AMD EPYC).", "r²SCAN+rVV10 relaxation in VASP, 6 runs (96 to 102 atoms): 844 to 2,745 s each on 16 vCPUs (AMD EPYC, Intel Xeon).", "a step, with no result, 4 runs: 112 to 13,425 s each on 16 vCPUs (AMD EPYC).", "r²SCAN+rVV10 elastic constants in VASP, 6 runs (96 to 102 atoms): 1,264 to 1,963 s each on 16 vCPUs (AMD EPYC, Intel Xeon).", "HSE06 levels in VASP, 4 runs (96 to 102 atoms): 188 to 273 s each on 16 vCPUs (AMD EPYC).", "r²SCAN optical spectrum in VASP, 4 runs (96 to 102 atoms): 709 to 1,176 s each on 16 vCPUs (AMD EPYC)."]}